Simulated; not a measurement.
{"property": "adsorption energy", "adsorbate": "AlCl", "adsorbate_name": "aluminium monochloride", "adsorbate_formula": "AlCl", "surface": "bare Cu(111)", "series": ["Adsorption of AlCl on the metals, nitrides and oxides that meet in selective deposition, changing the surface"], "definition": "The energy of the slab with one adsorbate, less those of the relaxed clean slab and the free adsorbate, so that a negative one means binding. It has no zero-point, thermal or spin–orbit term.", "method": "Plane-wave PAW DFT, with a dipole correction and Gaussian smearing of 0.2 eV, extrapolated to none. r²SCAN+rVV10 relaxed the slabs at a cutoff of 570 eV with a shifted 2×2 mesh, and their energies are single points with a shifted 4×4 mesh. rev-vdW-DF2, vdW-DF2 and RPBE each relaxed the lowest structure and its references again, with no search of its own (so a looser form may be lower in it) and with the slab scaled to its own lattice, at 510 eV (570 for vdW-DF2). The free adsorbate is in a box, at Γ with 0.01 eV of smearing. The DFT code's cutoffs are the middle of a smooth edge, and its single points have its search for lower electronic states. The slab's runs have no spin.", "slab": "The slab was cut from the bulk crystal, with 4 atomic layers. The lowest 2 are held at the bulk's places. Its cell has 64 Cu, and one adsorbate on one side, which is 1.14 per nm².", "search": "The learned potential PET-MAD with D3 and another learned potential proposed poses from 208 starts and 24 further moves. DFT took a few steps in 7 trials, and went on to relax 4. The search was for the whole molecule, and didn't look for its reactions, whose products may lie much lower. Starts were put in contact, so a barrier may lie between the gas and a structure here.", "known_errors": "Against 21 measured energies of atoms, CH₃, CO and NO on late transition metals, most at a higher coverage than ours, r²SCAN+rVV10 failed our check. It missed them by 0.55 eV on average (23% of their mean), always binding too strongly, and changes between like cases by 0.14 eV (38%). The other methods' errors in the energies were 20% in rev-vdW-DF2, 8% in vdW-DF2 and 8% in RPBE. For CO and NO alone r²SCAN+rVV10's error was 51%, and it put CO on another site on 4 of 5 metals where it is measured on top. None of those adsorbates had Al or Cl. Against the RPA on its own structures, on Cu, Ru, Mo and TiN, r²SCAN+rVV10 bound molecules more strongly by 0.42 eV on average (44%, in 38 cases), and atoms and radicals by 0.45 eV (12%, in 17). rev-vdW-DF2 did so by 21% and 13%. In 70 random cases, two searches that were at least as thorough as this one differed by over 0.05 eV in five (by up to 1.2 eV, or about 50%), and in a sixth only one of them found a minimum with the molecule whole. So a lower structure is missed in a few per cent or more. In 25 cases, 1.3 to 2 times the area moved the energy by 0.02 eV on average (1%), and 0.19 at most. On ten metallic faces two more held layers moved CO's and O's energies by 0.06 eV on average (2%), and by 0.13 at most.", "adsorption_energy_eV": {"r²SCAN+rVV10": -2.66, "rev-vdW-DF2": -2.14, "vdW-DF2": -1.37, "RPBE": -1.77}, "agreement": "The 4 functionals agree on the sign. They span 1.29 eV, or 48% of r²SCAN+rVV10's value.", "in_r²SCAN+rVV10": {"geometry": {"about": "A bond here is a distance within 0.4 Å of the sum of two covalent radii, or 0.3 Å with H.", "binding": "Its Al is bonded to 3 Cu of the surface, in a hollow with no atom of the next layer beneath it.", "bonds_to_the_surface": {"adsorbate Al to surface Cu": {"ang": [2.39, 2.39, 2.4], "bond_index_ICOBI": [0.35, 0.35, 0.35]}}, "height_of_its_lowest_Al_over_the_outermost_Cu_ang": 1.86, "its_most_changed_bonds_free_and_adsorbed_ang": {"Al–Cl": [[2.139, 2.082]]}, "largest_move_in_the_slab_but_for_H_ang": {"Cu": 0.05}, "shortest_distance_to_its_periodic_images_ang": 10.07}, "parts_of_the_energy_eV": {"straining_the_slab": 0.02, "straining_the_adsorbate": 0.02, "joining_the_two_in_those_shapes": -2.7}, "rVV10's_term_within_the_whole_eV": -0.22, "bader_charges_e": {"net_on_the_adsorbate's_atoms": 0.95, "at_its_closest_bonds_before_and_after": {"adsorbate Al": [0.85, 1.77], "surface Cu": [-0.03, -0.35]}}, "dipole_of_the_free_adsorbate_debye": 1.37, "work_function_clean_and_covered_eV": [4.93, 5.15], "d_band_centre_of_the_clean_site_from_the_fermi_level_eV": {"Cu": -2.6}, "vibrations": {"about": "Harmonic and unscaled. The slab is fixed but for atoms bonded to the adsorbate (unless 6.5 or more times as heavy as their partner), so some modes are partly the slab's. The zero-point change is with all of it fixed. The adsorbed list has only modes with over 12% of their kinetic energy on the adsorbate. Modes against the surface are rough, and those under 100 cm⁻¹ aren't listed.", "free_per_cm": [475], "adsorbed_per_cm": [587, 246, 214, 210, 182, 118], "change_of_zero_point_energy_on_adsorption_eV": 0.04}, "other_relaxed_structures": [{"binding": "Its Al is bonded to 3 Cu of the surface, in a hollow with an atom of the next layer beneath it.", "closest_bonds": ["adsorbate Al to surface Cu, 2.39 Å", "adsorbate Al to surface Cu, 2.39 Å"], "energy_from_the_same_zero_eV": -2.65}], "structure": {"about": "In Å, from the slab's nearest atom, with z along the outward normal.", "cell_ang": [[10.07, 0.0, 0.0], [-5.035, 8.721, 0.0], [0.0, 0.0, 23.0]], "adsorbate": ["Al -1.25 -0.76 1.89", "Cl -1.25 -0.76 3.97"], "nearest_atoms_of_the_slab": ["Cu 0.00 0.00 0.00", "Cu -1.28 -2.22 0.00", "Cu -2.56 -0.01 0.01", "Cu 1.22 -2.19 0.05", "Cu -1.28 2.15 0.04", "Cu -3.79 -2.19 0.04", "Cu -0.01 -1.47 -2.04", "Cu -1.27 0.70 -2.04", "Cu -2.53 -1.48 -2.04", "Cu 2.50 -0.01 0.02"]}}, "as_the_other_functionals_relaxed_it": {"rev-vdW-DF2": {"lattice_longer_by_percent": 1.3, "bond_from_its_Al_to_Cu_ang": 2.41}, "vdW-DF2": {"lattice_longer_by_percent": 5.4, "bond_from_its_Al_to_Cu_ang": 2.46}, "RPBE": {"lattice_longer_by_percent": 3.2, "bond_from_its_Al_to_Cu_ang": 2.44}}, "orbital_levels_from_the_vacuum_eV": {"about": "An empty level within 1.2 eV of the vacuum is left out.", "r²SCAN+rVV10": {"free_adsorbate": {"highest_filled": -6.21, "lowest_empty": -2.22}}}, "runs_below": "They are those on the slab with its adsorbate, and any that ran out of memory. The references' had like inputs, and are left out with their warnings. The first steps were stopped after six on purpose, which the DFT code can call a failure.", "run_times": ["relaxations with a learned potential, and not DFT (66 atoms): 18 s on one shared H100.", "search for poses with the learned potential PET-MAD-S 1.6.0 and D3 (66 atoms): 512 s on 16 vCPUs (AMD EPYC).", "r²SCAN+rVV10 first steps from several poses in the DFT code, 2 runs (66 atoms): 414 to 557 s each on 8 vCPUs (AMD EPYC).", "r²SCAN+rVV10 relaxation, 3 runs (66 atoms): 44 to 135 s each on 8 vCPUs (AMD EPYC).", "r²SCAN+rVV10 forces at displaced structures, for vibrations, in the DFT code (66 atoms): 1,572 s on 8 vCPUs (AMD EPYC).", "r²SCAN+rVV10 single point, 2 runs (66 atoms): 300 to 564 s each on 8 vCPUs (AMD EPYC).", "rev-vdW-DF2 relaxation (66 atoms): 98 s on 8 vCPUs (AMD EPYC).", "rev-vdW-DF2 single point (66 atoms): 150 s on 8 vCPUs (AMD EPYC).", "vdW-DF2 relaxation (66 atoms): 219 s on 8 vCPUs (AMD EPYC).", "vdW-DF2 single point (66 atoms): 105 s on 16 vCPUs (AMD EPYC).", "RPBE relaxation (66 atoms): 94 s on 8 vCPUs (AMD EPYC).", "RPBE single point (66 atoms): 70 s on 16 vCPUs (AMD EPYC)."]}